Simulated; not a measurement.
{"material": "amorphous SiO₂/largely crystalline HfO₂ with an oxide layer of Hg, at 10.9×10¹⁴ cations/cm²", "family": "thinner and thicker dipole layers between amorphous silica and largely crystalline hafnia", "design": {"dopant": "Hg", "codopant": null, "share": 50, "cations": 12}, "added_cations_1e14_per_cm2": {"Hg": 10.88}, "method": "Learned potentials made this structure. NEP89 quenched the two films, and PET-MAD relaxed them, and then, with every mass set to 25 u, melted the middle of the stack at 5000 K, held it at 3200 K for 4.5 ps, cooled it to 1400 K in 9 ps and then to 100 K, and relaxed it. r²SCAN at 500 eV (PAW, Γ point, dipole correction) then relaxed it for up to 12 steps, towards 0.12 eV/Å. Atoms tagged 0 stayed where the potentials put them, and those tagged 2 moved as one body. The undoped stacks' and crystalline oxides' values were calculated beforehand in the DFT code, with the same PAW files. A threshold shift is the vacuum step of a blank, which is the same stack with a layer of HfO₂, less this stack's. The blank's layer has as many cations as this one. What HSE06 adds to the blank is taken from a blank with eight. No cell was tested for whether bonds still join the silica to the hafnia.", "check_against_measurements": "At this dose the method failed its check. With La, Al and Y, mean shifts from the blank were 0.37 V off, where predicting no shift gives 0.29, though the three came out in the measured order. From the stack with no layer, which wasn't the check's zero, they were 0.20 V off. The measured values were interpolated or scaled from other doses, and the other elements and quantities are unchecked at this one. No measured shift was compared for Hg.", "limits": "There is no silicon channel, gate metal or fixed charge, and the layer was put at the interface by hand. The potentials have no explicit long-range electrostatics. PET-MAD's energies favour large dipoles more than r²SCAN's do, so it probably exaggerates differences between layers. The slab's free faces can set its gap. The melt's height is fixed by an assumed volume for each oxide, which the added thickness mostly repeats.", "note": "This is one small glass. Its step scatters from glass to glass by 0.6 to 1.2 V, depending on the layer, so only the mean of many is a prediction. A state's shares are as the DFT code divides it among the atoms, and another division would give other shares.", "zero_of_the_shifts": "The blank only adds HfO₂ to HfO₂, which should shift nothing, yet its vacuum step lies 0.41 ± 0.05 V from that of the stack with no layer, for an unknown cause. So the zero of these shifts is unsure by about that much, and those from the blank were mostly more negative than the measured ones.", "r2SCAN": {"vacuum_step_hafnia_less_silica_eV": -0.251, "slab_gap_eV": 1.524, "highest_filled_state_shares": {"Si": 0.0, "O": 0.93, "Hf": 0.05, "Hg": 0.02}, "lowest_empty_state_shares": {"Si": 0.01, "O": 0.5, "Hf": 0.02, "Hg": 0.47}, "threshold_shift_V": -1.012, "largest_force_left_eV_per_angstrom": 0.111, "dopants": {"Hg": {"effective_coordination_number": 2.25, "oxygen_bond_angstrom": 2.031, "share_of_its_oxygens_on_Si": 0.46, "share_of_its_oxygens_on_Hf": 0.46}}, "Si_O_Si_bridges": 42, "oxygens_on_one_Si": 12, "O_O_bonds": 0}, "structure_from_the_learned_potentials": {"cell_angstrom": [10.5, 10.5, 31.0], "elements": "Si Si O O Si O Si O Si Si O O O O O O Si O O Si O O Si O O O O O Si O O O O Si O O Si Si O O Si O Si Si O O Si Si O O O O O O Si O O O O O O O Si O O Si O Si Si O O Si O O O Hf Hf O Hf Hf O Hf Hf O O O O O O Hf O O O O O O O O O Hf Hf O O O Hf Hf O O O Hf O O O O Hf O Hf O O Hf Hf O Hf Hf Hf Hf O O O O O Hf O Hf O O O O O Hf O O O Hf Hg Hg Hg O O O Hg Hg Hg Hg Hg O O O Hg O O O O Hg Hg O Hg O", "tags": "101011110001111000100001101100000001100111100011101010011100011000010001112212221112122122111221222121121112122221211122121121211122221121211122111111111111111111111111", "positions_angstrom": [[10.369, 5.046, 11.279], [3.743, 7.962, 6.52], [0.446, 9.815, 13.07], [6.683, 7.696, 8.415], [1.957, 5.329, 15.863], [1.328, 7.924, 9.812], [5.957, 9.432, 12.466], [2.697, 5.597, 9.564], [7.82, 4.75, 7.573], [2.595, 2.684, 7.849], [5.491, 1.182, 6.686], [5.683, 2.936, 12.708], [3.702, 6.023, 12.136], [7.392, 8.79, 12.806], [3.675, 8.717, 14.951], [7.615, 5.301, 9.091], [2.109, 6.927, 8.829], [10.08, 1.79, 8.685], [6.095, 6.618, 10.868], [6.416, 6.373, 9.299], [4.412, 10.348, 8.648], [3.906, 3.559, 8.168], [4.159, 0.345, 7.112], [5.962, 10.166, 10.998], [4.796, 8.304, 12.336], [9.396, 4.462, 7.409], [2.597, 5.196, 14.369], [4.224, 1.506, 10.892], [6.806, 7.455, 6.803], [1.114, 6.364, 7.697], [6.284, 1.548, 9.182], [2.072, 2.208, 9.285], [2.573, 7.153, 5.667], [4.028, 4.717, 9.289], [5.128, 5.672, 8.636], [0.172, 3.779, 10.292], [10.194, 7.951, 9.911], [6.64, 1.864, 7.617], [7.368, 5.939, 6.547], [1.218, 5.358, 12.119], [4.428, 2.917, 11.691], [9.288, 4.469, 12.342], [10.161, 10.467, 11.814], [9.496, 8.738, 6.875], [3.752, 9.564, 6.22], [1.523, 3.654, 7.176], [4.953, 9.716, 15.196], [0.562, 2.254, 9.879], [4.702, 4.057, 10.574], [0.493, 5.216, 5.48], [5.954, 6.164, 13.498], [6.892, 3.44, 7.34], [1.011, 6.679, 15.941], [9.544, 8.254, 8.436], [1.056, 6.641, 6.105], [9.863, 6.452, 10.543], [9.785, 9.223, 10.816], [3.077, 3.435, 12.452], [3.296, 7.754, 8.084], [2.926, 1.389, 6.958], [8.011, 1.134, 7.22], [0.484, 1.147, 11.051], [2.642, 4.984, 12.781], [10.473, 7.84, 5.922], [5.292, 7.533, 6.187], [9.605, 1.288, 7.191], [10.063, 10.273, 6.81], [5.176, 0.6, 9.918], [0.107, 3.94, 6.472], [7.954, 8.522, 6.333], [10.096, 2.412, 6.083], [5.141, 6.73, 12.217], [5.332, 0.732, 19.7], [3.13, 5.592, 16.971], [1.954, 4.037, 23.703], [8.674, 0.536, 25.085], [9.66, 7.48, 21.305], [4.672, 7.541, 23.51], [3.427, 0.538, 25.095], [6.088, 2.287, 23.985], [2.645, 2.182, 18.169], [1.866, 2.462, 20.087], [6.922, 2.284, 20.116], [9.924, 4.04, 23.499], [6.546, 5.516, 17.885], [9.923, 0.539, 23.503], [4.723, 2.291, 25.461], [8.52, 5.763, 21.487], [4.673, 0.542, 23.507], [0.84, 5.788, 23.985], [2.631, 9.597, 18.133], [3.274, 2.383, 21.602], [5.732, 9.353, 21.884], [9.922, 7.539, 23.5], [1.953, 7.54, 23.705], [8.28, 2.394, 14.941], [9.971, 2.29, 25.459], [7.531, 9.289, 25.509], [7.53, 5.784, 25.514], [3.935, 0.768, 18.152], [6.088, 9.288, 23.987], [3.294, 9.202, 21.684], [5.633, 2.384, 17.891], [2.28, 2.288, 25.52], [1.874, 5.831, 20.326], [9.605, 0.495, 21.347], [9.585, 9.357, 16.277], [2.281, 9.288, 25.52], [8.629, 6.963, 19.383], [3.425, 7.538, 25.097], [7.202, 0.538, 23.693], [4.673, 4.045, 23.509], [1.953, 0.538, 23.707], [0.531, 2.242, 21.782], [0.84, 2.288, 23.988], [5.701, 4.015, 19.957], [4.579, 7.562, 21.393], [5.83, 5.797, 21.798], [9.972, 9.284, 25.459], [8.676, 7.534, 25.086], [9.598, 3.966, 21.314], [7.529, 2.285, 25.508], [4.362, 0.512, 21.489], [1.963, 9.158, 20.198], [0.839, 9.287, 23.988], [4.382, 4.107, 21.448], [7.203, 4.038, 23.695], [3.115, 7.457, 19.872], [5.944, 7.506, 19.842], [0.621, 9.374, 21.783], [7.199, 7.536, 23.701], [3.425, 4.038, 25.096], [9.972, 5.785, 25.456], [8.676, 4.035, 25.084], [0.562, 5.827, 21.864], [0.615, 7.554, 19.845], [4.722, 5.789, 25.471], [3.029, 4.213, 19.855], [2.28, 5.788, 25.516], [7.029, 5.653, 19.956], [5.818, 2.218, 21.841], [8.195, 3.878, 19.736], [4.724, 9.29, 25.466], [6.086, 5.786, 23.992], [2.034, 8.1, 16.947], [7.654, 5.362, 12.936], [6.98, 9.304, 19.692], [8.472, 2.19, 21.543], [5.451, 10.364, 13.744], [8.073, 0.606, 19.523], [7.376, 1.902, 12.498], [10.033, 0.211, 17.846], [9.152, 7.849, 17.681], [4.422, 4.123, 17.593], [6.213, 7.106, 16.795], [6.194, 8.813, 15.748], [1.137, 3.986, 16.227], [0.334, 0.713, 19.652], [8.479, 9.327, 14.458], [3.279, 5.835, 21.782], [0.536, 4.112, 19.904], [8.902, 0.639, 12.555], [8.654, 9.203, 21.379], [6.937, 2.418, 16.396], [9.961, 3.258, 15.546], [2.843, 0.53, 20.079], [2.15, 9.284, 13.838], [4.576, 0.36, 16.264]]}, "structure_after_r2SCAN": {"cell_angstrom": [10.5, 10.5, 31.0], "elements": "Si Si O O Si O Si O Si Si O O O O O O Si O O Si O O Si O O O O O Si O O O O Si O O Si Si O O Si O Si Si O O Si Si O O O O O O Si O O O O O O O Si O O Si O Si Si O O Si O O O Hf Hf O Hf Hf O Hf Hf O O O O O O Hf O O O O O O O O O Hf Hf O O O Hf Hf O O O Hf O O O O Hf O Hf O O Hf Hf O Hf Hf Hf Hf O O O O O Hf O Hf O O O O O Hf O O O Hf Hg Hg Hg O O O Hg Hg Hg Hg Hg O O O Hg O O O O Hg Hg O Hg O", "tags": "101011110001111000100001101100000001100111100011101010011100011000010001112212221112122122111221222121121112122221211122121121211122221121211122111111111111111111111111", "positions_angstrom": [[10.344, 5.056, 11.25], [3.743, 7.962, 6.52], [0.407, 9.846, 13.047], [6.683, 7.696, 8.415], [1.7, 5.606, 15.688], [1.331, 7.932, 9.807], [5.917, 9.412, 12.359], [2.698, 5.598, 9.564], [7.82, 4.75, 7.573], [2.595, 2.684, 7.849], [5.491, 1.182, 6.686], [5.635, 2.94, 12.699], [3.679, 5.988, 12.161], [7.326, 8.729, 12.731], [3.738, 8.676, 14.739], [7.615, 5.301, 9.091], [2.109, 6.927, 8.829], [10.08, 1.79, 8.685], [6.088, 6.574, 10.872], [6.416, 6.373, 9.299], [4.412, 10.348, 8.648], [3.906, 3.559, 8.168], [4.159, 0.345, 7.112], [5.988, 10.128, 10.9], [4.746, 8.298, 12.202], [9.396, 4.462, 7.409], [2.516, 5.094, 14.366], [4.226, 1.484, 10.884], [6.806, 7.455, 6.803], [1.114, 6.364, 7.697], [6.284, 1.548, 9.182], [2.072, 2.208, 9.285], [2.573, 7.153, 5.667], [4.028, 4.717, 9.289], [5.128, 5.672, 8.636], [0.174, 3.792, 10.266], [10.198, 7.961, 9.904], [6.64, 1.864, 7.617], [7.368, 5.939, 6.547], [1.181, 5.364, 12.112], [4.393, 2.904, 11.674], [9.23, 4.482, 12.27], [10.132, 10.489, 11.786], [9.496, 8.738, 6.875], [3.752, 9.564, 6.22], [1.523, 3.654, 7.176], [4.856, 9.842, 15.023], [0.561, 2.266, 9.874], [4.691, 4.042, 10.566], [0.493, 5.216, 5.48], [5.914, 6.215, 13.509], [6.892, 3.44, 7.34], [0.914, 7.011, 15.362], [9.544, 8.254, 8.436], [1.056, 6.641, 6.105], [9.86, 6.466, 10.521], [9.779, 9.241, 10.789], [3.025, 3.412, 12.404], [3.296, 7.754, 8.084], [2.926, 1.389, 6.958], [8.011, 1.134, 7.22], [0.474, 1.174, 11.055], [2.595, 4.953, 12.77], [10.473, 7.84, 5.922], [5.292, 7.533, 6.187], [9.605, 1.288, 7.191], [10.063, 10.273, 6.81], [5.176, 0.598, 9.898], [0.107, 3.94, 6.472], [7.954, 8.522, 6.333], [10.096, 2.412, 6.083], [5.106, 6.724, 12.202], [5.121, 1.022, 19.303], [2.716, 5.941, 16.914], [1.759, 4.264, 23.342], [8.479, 0.763, 24.724], [9.472, 7.678, 20.964], [4.478, 7.769, 23.149], [3.232, 0.766, 24.734], [5.893, 2.515, 23.624], [2.333, 2.399, 17.804], [1.65, 2.698, 19.757], [6.767, 2.486, 19.825], [9.73, 4.268, 23.138], [6.377, 5.624, 17.527], [9.729, 0.766, 23.142], [4.528, 2.519, 25.1], [8.314, 5.975, 21.169], [4.478, 0.769, 23.146], [0.646, 6.016, 23.624], [2.305, 9.86, 17.802], [3.078, 2.605, 21.25], [5.557, 9.583, 21.49], [9.727, 7.767, 23.139], [1.758, 7.767, 23.344], [7.924, 3.05, 14.566], [9.776, 2.518, 25.098], [7.336, 9.516, 25.148], [7.336, 6.011, 25.153], [3.664, 1.034, 17.801], [5.893, 9.516, 23.626], [3.119, 9.422, 21.344], [5.182, 2.659, 17.385], [2.086, 2.516, 25.159], [1.699, 6.06, 19.943], [9.397, 0.708, 21.015], [9.548, 9.549, 16.042], [2.087, 9.516, 25.158], [8.484, 7.079, 19.054], [3.231, 7.766, 24.736], [7.008, 0.765, 23.332], [4.478, 4.273, 23.148], [1.758, 0.766, 23.346], [0.332, 2.476, 21.44], [0.646, 2.515, 23.627], [5.522, 4.189, 19.599], [4.402, 7.786, 21.032], [5.634, 6.009, 21.424], [9.778, 9.512, 25.098], [8.482, 7.762, 24.725], [9.42, 4.188, 20.982], [7.335, 2.513, 25.147], [4.173, 0.742, 21.128], [1.794, 9.366, 19.874], [0.645, 9.515, 23.627], [4.188, 4.322, 21.095], [7.008, 4.266, 23.334], [2.955, 7.696, 19.507], [5.777, 7.692, 19.461], [0.436, 9.637, 21.403], [7.005, 7.763, 23.34], [3.231, 4.265, 24.735], [9.777, 6.013, 25.095], [8.481, 4.263, 24.723], [0.381, 6.072, 21.49], [0.425, 7.797, 19.464], [4.528, 6.016, 25.11], [2.847, 4.431, 19.496], [2.085, 6.016, 25.155], [6.841, 5.826, 19.633], [5.62, 2.423, 21.496], [8.024, 4.078, 19.412], [4.53, 9.518, 25.104], [5.891, 6.013, 23.631], [1.758, 8.39, 16.592], [7.616, 5.387, 12.935], [6.764, 9.528, 19.315], [8.274, 2.406, 21.236], [5.409, 10.416, 13.558], [7.88, 0.819, 19.198], [7.323, 1.911, 12.418], [9.922, 0.455, 17.543], [9.024, 8.109, 17.466], [4.086, 4.453, 17.315], [6.117, 7.311, 16.577], [6.138, 9.143, 15.74], [0.703, 4.434, 16.191], [0.07, 1.144, 19.304], [8.404, 9.326, 14.333], [3.089, 6.063, 21.402], [0.35, 4.354, 19.575], [8.834, 0.634, 12.477], [8.476, 9.401, 20.987], [6.512, 2.856, 15.948], [9.592, 3.768, 15.341], [2.633, 0.751, 19.728], [2.156, 9.242, 13.675], [4.239, 0.51, 15.918]]}, "run_times": ["melt and quench of 2 cells with the learned potential PET-MAD, 64 runs (168 atoms): 2,185 to 7,542 s each on 4 vCPUs (AMD EPYC, Intel Xeon).", "r²SCAN relaxation, 117 runs (168 atoms): 182 to 1,627 s each on 16 vCPUs (AMD EPYC, Intel Xeon).", "HSE06 single point, 3 runs (168 atoms): 560 to 1,955 s each on 16 vCPUs (AMD EPYC, Intel Xeon)."]}